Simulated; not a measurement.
{"formula": "Co3Pd3Pt2", "space_group": "Cmmm", "property": "relaxed structure and formation energy", "method": {"name": "r²SCAN", "program": "dft", "known_error": "On magnetic metals in our tests, it missed measured formation enthalpies by 0.08 eV per atom and volumes by 2% on average. Its competing phases and elements may have used any of our builds. Put on one zero, their energies agreed within 0.13 meV per atom in nine of ten, but about one magnetic run in fifty ended in another state."}, "notes": ["A learned potential took the relaxation's first steps, and DFT finished it. No distortion of lower symmetry was looked for, except any that an order of spins or orbitals brings, so the crystal may be unstable against one.", "The values with spin–orbit coupling rest on a further run, with no atom moved and the spins started along c. All the others leave it out.", "The hull is built from a list of measured and predicted phases of these elements, in the same method. Most of those were relaxed by a learned potential and then loosely by DFT, which in a few left the potential's cell as it was.", "In our tests the cohesive energies of 22 transition metals missed by 0.4 eV per atom on average, and a compound carries its elements' errors in proportion.", "The states at the Fermi level are averaged over about 0.1 eV.", "A label such as Co1 counts that element's sites, in the structure's order.", "The formation energy is relative to ferromagnetic fcc Co (lower in r²SCAN than its usual form), fcc Pd (ferromagnetic in r²SCAN, unlike the real metal; the moments lower that metal by about 10 meV per Pd atom) and fcc Pt.", "Our list of phases has no other structure of this formula, so none was compared.", "r²SCAN puts the magnetic metals Cr, Fe and Co too low in energy beside many of their compounds, so one that has been made can seem unstable, most of all where that element is among its competing phases. In our tests, the formation energies of CoSb, Co₂P, Zr₂Co, HfCo₂, FeGe, FeSi and Cr₃Si lay about 0.1 to 0.2 eV per atom above measured ones, but those of Pt's alloys with Cr or Fe (CrPt₃, FePt, FePt₃ and Fe₃Pt) lay about as far below.", "r²SCAN can give a metal moments that are too large, or that the real one lacks, and can choose the wrong order."], "structure": {"cell": {"a": 7.608, "b": 7.812, "c": 3.717}, "sites": [["Co", "2a", 0, 0, 0], ["Co", "4j", 0, 0.2468, 0.5], ["Pd", "2b", 0.5, 0, 0], ["Pd", "4h", 0.2384, 0, 0.5], ["Pt", "4e", 0.25, 0.25, 0]], "relaxed_in": "r²SCAN", "before_relaxation": {"source": "a calculated one from the Open Quantum Materials Database", "space_group": "Cmmm", "cell": {"a": 7.594, "b": 7.745, "c": 3.796}, "sites": [["Co", "2a", 0, 0, 0], ["Co", "4j", 0, 0.246, 0.5], ["Pd", "2b", 0.5, 0, 0], ["Pd", "4h", 0.2378, 0, 0.5], ["Pt", "4e", 0.25, 0.25, 0]]}}, "values": {"formation_energy_eV_per_atom": -0.058, "energy_above_hull_meV_per_atom": 33, "cohesive_energy_eV_per_atom": 4.79, "band_gap_eV": 0.0, "states_at_fermi_level_per_eV_per_atom": 0.58, "unenhanced_sommerfeld_coefficient_mJ_per_K2_per_mol_of_atoms": 1.37, "density_g_per_cm3": 13.32, "volume_Å3_per_atom": 13.81, "magnetic_order": "ferromagnetic", "kind_of_order_is_decided_in_this_method": true, "net_moment_μB_per_formula_unit": 7.95, "formation_energy_with_spin_orbit_eV_per_atom": -0.051, "band_gap_with_spin_orbit_eV": 0.0, "states_at_fermi_level_with_spin_orbit_per_eV_per_atom": 0.63, "dimensions_of_bonding": 3, "is_polar": false, "nearest_neighbours_Å": {"Co–Pd": 2.6, "Co–Pt": 2.66}, "neighbours": {"Co1": "4 Pd at 2.60 Å, 4 Co at 2.68 Å and 4 Pt at 2.73 Å [cuboctahedron]", "Co2": "6 Pd (2 at 2.65, 2 at 2.71 and 2 at 2.81 Å), 4 Pt at 2.66 Å and 2 Co at 2.68 Å [cuboctahedron]", "Pd1": "4 Co at 2.71 Å, 4 Pd at 2.72 Å and 4 Pt at 2.73 Å [cuboctahedron]", "Pd2": "6 Co (2 at 2.60, 2 at 2.65 and 2 at 2.81 Å), 4 Pt at 2.70 Å and 2 Pd at 2.72 Å [cuboctahedron]", "Pt": "6 Co (4 at 2.66 and 2 at 2.73 Å) and 6 Pd (4 at 2.70 and 2 at 2.73 Å) [cuboctahedron]"}, "shortest_distances_of_other_pairs_Å": {"Pt–Pt": 3.72}, "lowest_mixture_of_other_formulas": [{"formula": "Co3Pt", "space_group": "P6_3/mmc", "share_of_atoms": 0.342, "formation_energy_eV_per_atom": -0.117, "structure_is_from": "the Materials Project"}, {"formula": "CoPd8", "space_group": "I4/mmm", "share_of_atoms": 0.329, "formation_energy_eV_per_atom": -0.021, "structure_is_from": "OQMD"}, {"formula": "CoPdPt2", "space_group": "P4/mmm", "share_of_atoms": 0.329, "formation_energy_eV_per_atom": -0.133, "structure_is_by_analogy": true}], "energy_above_that_mixture_meV_per_atom": 33}, "run_times": {"relaxation_and_ground_state": ["The learned potential PET-OMat, first guess at the structure, which DFT may not use (8 atoms): 10 s on 4 vCPUs (AMD EPYC).", "r²SCAN single point, 9 runs (8 atoms): from 8 s (300 k-points, light settings) to 33 s (300 k-points, spin-polarised, light settings) on 4 vCPUs, summing to 2.9 min.", "r²SCAN single point, 13 runs (spin-polarised): from 14 s (16 atoms, 160 k-points, light settings) to 66 s (16 atoms, 420 k-points) on 16 vCPUs (AMD EPYC), summing to 7.8 min.", "r²SCAN relaxation, 4 runs (spin-polarised): from 23 s (8 atoms, 350 k-points, 8 steps) to 62 s (16 atoms, 180 k-points, 5 steps) on 16 vCPUs (AMD EPYC), summing to 2.5 min.", "r²SCAN single point with band energies (8 atoms, 800 k-points, bands at 317 k-points, spin-polarised): 23 s on 16 vCPUs (AMD EPYC).", "r²SCAN single point with density of states (8 atoms, 216 k-points, 1,728-point k-mesh for the density of states, spin-polarised): 22 s on 16 vCPUs (AMD EPYC).", "r²SCAN+SOC single point with density of states (8 atoms, 216 k-points, 1,728-point k-mesh for the density of states): 44 s on 16 vCPUs (AMD EPYC).", "Together these used 3.4 vCPU-hours."]}}